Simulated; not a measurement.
{"formula": "LaVSb3", "space_group": "Pbcm", "property": "altermagnetism and spin splitting", "method": {"name": "r²SCAN+rVV10", "program": "The DFT code and BoltzTraP2 26.3.1", "known_error": "Its classing of a given order agreed with a second analysis for all 137 antiferromagnets in our tests, and r²SCAN overstated the largest splitting by 40% in the one metal that we set against photoemission (Yang et al., arXiv:2405.12575)."}, "notes": ["In the calculated order, spins are opposed in all of the V–V pairs at 3.06 Å and in none at 4.06 Å. The real crystal's pattern can be another.", "The remaining notes are on the crystal's structure and ground state.", "r²SCAN+rVV10 can give a metal moments that are too large, or that the real one lacks, and can choose the wrong order."], "values": {"is_altermagnet": true, "largest_spin_moment_within_a_sphere_μB": 2.05, "wave_type": "d", "mean_splitting_in_the_top_1_eV_of_filled_states_eV": 0.051, "mean_splitting_in_the_bottom_1_eV_of_empty_states_eV": 0.085, "largest_splitting_in_those_filled_states_eV": 0.312, "largest_spin_polarisation_of_a_current_percent": 8, "is_clearly_below_other_sorts_of_order": false, "best_other_order_less_best_altermagnet_meV_per_magnetic_atom": null}, "structure": {"cell": {"a": 13.408, "b": 6.302, "c": 6.123}, "sites": [["La", "4d", 0.1911, 0.0017, 0.25], ["V", "4c", 0.5957, 0.25, 0], ["Sb", "4c", 0.9987, 0.25, 0], ["Sb", "4d", 0.2845, 0.4874, 0.25], ["Sb", "4d", 0.4374, 0.1066, 0.25]], "relaxed_in": "r²SCAN+rVV10", "starting_structure": "a calculated one from the Materials Project"}, "ground_state": {"method": "r²SCAN+rVV10", "program": "dft", "energy_above_hull_meV_per_atom": 0, "magnetic_order": "antiferromagnetic"}, "notes_on_the_results": {"notes": ["It is an altermagnet, of d-wave type. No translation or inversion takes one spin's atoms to the other's, but a twofold screw rotation does. So the two spins' bands are split, with a sign that changes across two surfaces through Γ. Of the orders that were searched, the best that isn't an altermagnet came out no higher than it. That compares the best order of each sort on the structure and k-points of the search's rougher runs, and so leaves out what each gains by relaxing. The two oppose about the same shares of the near pairs of spins, so a list of orders by those shares may show them as one. An order that alternates from cell to cell is no altermagnet. For each of the 7 distinct ways to double the cell, the one that is most like this order was also run, with no atom moved from this order's own relaxed structure. The lowest of those, which alternates across the (100) planes, lies within 4 meV per V of it, which is too close to rank.", "The splittings leave out spin–orbit coupling, and are between each band and the same band of the other spin at its k-point. A mean splitting is over a mesh of 251 k-points that is skewed to keep off the planes where symmetry allows no splitting. The largest splitting found in the top 1 eV of the filled states is 0.31 eV, between −0.22 and +0.09 eV from the Fermi level, at a point near k = (0.42, 0.39, 0.23). Bands are paired in order of energy, which understates a splitting where they cross. By BoltzTraP2, at 300 K and with one relaxation time for both spins, a current is polarised by up to 8%, one way roughly along [0 1 1] and the other way roughly along [0 1 −1]. Here k is in the reciprocal axes of the conventional cell."]}, "run_times": {"this_property": ["r²SCAN+rVV10 single point with band energies (20 atoms, 224 k-points, bands at 125 k-points, spin-polarised): 82 s on 16 vCPUs (AMD EPYC).", "BoltzTraP2, band interpolation and Boltzmann transport for one spin (20 atoms, 11 bands, 146 irreducible k-points): 2 s on 16 vCPUs (AMD EPYC).", "r²SCAN+rVV10 single point, 8 runs (spin-polarised): from 23 s to 1.7 min (both of those: 40 atoms, 48 k-points) on 16 vCPUs, summing to 7.6 min.", "Together these used 2.4 vCPU-hours."]}}